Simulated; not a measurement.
{"formula": "La4CBiSb", "space_group": "Cmcm", "property": "plasma frequency and Fermi velocity", "method": {"name": "r²SCAN+rVV10", "program": "The DFT code and BoltzTraP2 26.3.1", "known_error": "In our tests on 28 metals, its plasma frequencies missed the measured ones by 13% in the median and were mostly too high, most of all in the magnets Fe and FeSn, at 1.7 and 2.6 times the measured."}, "notes": ["BoltzTraP2 interpolated the bands from 606 irreducible k-points. The sums over the Fermi surface are at 300 K, without spin–orbit coupling. The plasma frequency is Drude's, unscreened. All electrons are taken to have one mean free path λ, which isn't calculated. Correlations that make electrons heavier are left out.", "These are the figures of the magnetic order that is given, and can change much with that order.", "The remaining notes are on the crystal's structure and ground state.", "r²SCAN+rVV10 can give a metal moments that are too large, or that the real one lacks, and can choose the wrong order."], "values": {"plasma_frequency_eV": 2.22, "rms_fermi_velocity_1e5_m_per_s": 3.26, "resistivity_times_mean_free_path_1e-16_ohm_m2": 34.6, "lowest_plasma_frequency_eV": 1.52, "highest_plasma_frequency_eV": 2.51, "resistivity_times_mean_free_path_along_best_axis_1e-16_ohm_m2": 27.6, "resistivity_times_mean_free_path_along_worst_axis_1e-16_ohm_m2": 66.4, "spin_polarisation_of_current_percent": 20}, "structure": {"cell": {"a": 7.071, "b": 17.331, "c": 7.056}, "sites": [["La", "4c", 0, 0.0803, 0.25], ["La", "4c", 0, 0.4139, 0.25], ["La", "8d", 0.25, 0.25, 0], ["C", "4c", 0, 0.2758, 0.25], ["Bi", "4c", 0, 0.6089, 0.25], ["Sb", "4c", 0, 0.8903, 0.25]], "relaxed_in": "r²SCAN+rVV10", "starting_structure": "a calculated one from the Alexandria database"}, "ground_state": {"method": "r²SCAN+rVV10", "program": "dft", "energy_above_hull_meV_per_atom": 52, "magnetic_order": "ferromagnetic"}, "notes_on_the_results": {"notes": ["The plasma frequency is 2.51 eV along a, 2.49 along c and 1.52 along b, with a root mean square of 2.22.", "The resistivity times λ is 27.6 × 10⁻¹⁶ Ω m² along a, 28.2 along c and 66.4 along b, with a harmonic mean of 34.6.", "The mean plasma frequency is 1.72 eV for the majority spin and 1.41 eV for the minority spin, which add in squares. In these sums the two spins have 0.29 and 0.26 states per eV and atom, with root-mean-square velocities of 3.46 and 3.02 × 10⁵ m/s. With one relaxation time, the current's spin polarisation is 20%, in favour of the majority spin."]}, "run_times": {"this_property": ["r²SCAN+rVV10 single point with band energies, 7 runs (14 atoms, 200 k-points, spin-polarised): from 43 s (bands at 42 k-points) to 3.4 min (bands at 320 k-points) on 16 vCPUs, summing to 13 min.", "BoltzTraP2, band interpolation and Boltzmann transport, 4 runs (14 atoms): from 3 s (15 bands, 42 irreducible k-points) to 6 s (17 bands, 606 irreducible k-points) on 4 vCPUs, summing to 17 s.", "Together these used 3.4 vCPU-hours."]}}